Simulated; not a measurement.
{"material": "amorphous Lu₀.₆Ga₀.₄O₁.₀₉N₀.₂₇ on SiGe", "family": "amorphous insulators on silicon, germanium and other cubic channels", "design": {"channel": "SiGe", "host": "Lu", "guest": "Ga", "share": 0.4, "nitrogen": 0.2}, "what": "one cell of amorphous Lu₀.₆Ga₀.₄O₁.₀₉N₀.₂₇", "formula": "Ga19Lu28N13O51", "method": "Quenched from the melt with the learned potential PET-MAD, which also gave the vibrations, and relaxed with its cell in r²SCAN (our DFT code). The gap with vibrations is from one snapshot, so its difference from the gap at rest is noisy. A gap is at Γ. It passes over one filled level for every 20 anions, and up to as many empty ones that are spread over fewer than ten atoms. The optical permittivity is from r²SCAN in VASP.", "check_against_measurements": {"summary": "This method failed its check, against internal photoemission from one group on 12 channels and photoemission from seven groups on silicon. Between channels, a change in the insulator's conduction edge over the channel's valence edge was 0.68 eV off (root mean square), where 0.5 was allowed and predicting no change gives 0.70. A change of insulator was 0.69 eV off for electrons, against 0.64, and 0.87 for holes, against 0.92. Without silica, both were about twice as far off as predicting no change. Against internal photoemission, the conduction edges of insulators other than silica lay 0.5 eV too low on silicon, on average, and 0.5 eV too high on germanium. Barriers for holes were 0.7 eV too high on average, and Al₂O₃'s and HfO₂'s on silicon 0.9 to 2.3 eV too high. Nine of the alloy channels weren't compared, SiGe among them. The channel's gap, which the barrier for electrons subtracts, is unchecked, as are the density, the permittivity and the bonds.", "properties": {}}, "caveats": ["By our own rule, a cell is partly crystallised if its cations' strongest Bragg peak is over half a perfect crystal's. Glassy ones have 0.15 to 0.4 of it, and some lie between.", "The hybrid's gaps of these glasses can miss those of real films by about 2 eV either way. Silica's is 9.9 eV against a measured 8.9 (Afanas'ev and Stesmans, 2000)."], "quench_ps": 15.0, "partly_crystallised": false, "density_g_cm3": 7.879, "optical_permittivity_zz": 4.009, "gap_ev": {"r2scan": 2.572, "hse06": 3.469, "dielectric_dependent_pbe0": 4.189, "dielectric_dependent_pbe0_with_vibrations": 4.016}, "cations": {"Ga": {"anions_around": 4.211, "median_bond_angstrom": 1.914}, "Lu": {"anions_around": 5.893, "median_bond_angstrom": 2.244}}, "largest_force_left_ev_angstrom": 0.044, "structure_from_learned_potential": {"lattice_angstrom": [[11.528, 0.0, 0.0], [0.0, 11.528, 0.0], [0.0, 0.0, 11.528]], "sites_fractional": [["Ga", 0.128, 0.3406, 0.4056], ["N", 0.9315, 0.106, 0.239], ["N", 0.5558, 0.9389, 0.4102], ["Lu", 0.0241, 0.2486, 0.1306], ["Lu", 0.3363, 0.2365, 0.1391], ["Lu", 0.2823, 0.5186, 0.6341], ["Lu", 0.6057, 0.5256, 0.5342], ["N", 0.6545, 0.1279, 0.2008], ["O", 0.1782, 0.1574, 0.1611], ["O", 0.3171, 0.4148, 0.1704], ["Lu", 0.0738, 0.6247, 0.9091], ["N", 0.2026, 0.598, 0.2688], ["Lu", 0.5761, 0.6937, 0.224], ["O", 0.7671, 0.1488, 0.7153], ["Ga", 0.173, 0.4009, 0.9163], ["O", 0.5153, 0.3777, 0.4395], ["O", 0.3081, 0.922, 0.2596], ["O", 0.6317, 0.6916, 0.4175], ["O", 0.2927, 0.8385, 0.0014], ["Lu", 0.3702, 0.6691, 0.9234], ["Lu", 0.4672, 0.4726, 0.0817], ["O", 0.0876, 0.1992, 0.4519], ["O", 0.4231, 0.5805, 0.524], ["O", 0.4354, 0.6578, 0.1005], ["O", 0.1282, 0.7706, 0.8142], ["O", 0.5163, 0.2945, 0.091], ["Ga", 0.2014, 0.8983, 0.8642], ["O", 0.7678, 0.0687, 0.4574], ["Ga", 0.4089, 0.3319, 0.8264], ["O", 0.6264, 0.8668, 0.1686], ["Lu", 0.283, 0.7504, 0.1969], ["N", 0.8311, 0.002, 0.0228], ["O", 0.0021, 0.4208, 0.4811], ["Lu", 0.7336, 0.9928, 0.8497], ["Lu", 0.5964, 0.3075, 0.2887], ["Lu", 0.4514, 0.0213, 0.2767], ["Lu", 0.9029, 0.1787, 0.4023], ["Ga", 0.1676, 0.4879, 0.1535], ["Ga", 0.8557, 0.4502, 0.4124], ["O", 0.1347, 0.4808, 0.78], ["N", 0.441, 0.8491, 0.5967], ["O", 0.8366, 0.3011, 0.0906], ["N", 0.2781, 0.2729, 0.9129], ["Ga", 0.1336, 0.078, 0.5568], ["O", 0.9723, 0.2043, 0.9357], ["O", 0.1019, 0.8556, 0.1831], ["Lu", 0.7948, 0.8179, 0.0909], ["Ga", 0.3184, 0.9528, 0.6335], ["O", 0.3681, 0.3547, 0.674], ["O", 0.8508, 0.7944, 0.6014], ["O", 0.2309, 0.5547, 0.9937], ["Ga", 0.9692, 0.0285, 0.9438], ["Ga", 0.5666, 0.1434, 0.0648], ["O", 0.93, 0.6767, 0.0216], ["Ga", 0.8251, 0.6417, 0.8913], ["O", 0.9885, 0.0173, 0.4973], ["N", 0.6201, 0.6375, 0.6994], ["Ga", 0.6323, 0.2335, 0.6861], ["N", 0.1285, 0.024, 0.938], ["O", 0.344, 0.6481, 0.7438], ["O", 0.8398, 0.8446, 0.2834], ["O", 0.7291, 0.6495, 0.1388], ["Lu", 0.0045, 0.9186, 0.321], ["Lu", 0.7082, 0.9769, 0.308], ["O", 0.0098, 0.7646, 0.4334], ["Lu", 0.0468, 0.7752, 0.6346], ["O", 0.162, 0.9161, 0.6109], ["Lu", 0.9758, 0.4926, 0.6628], ["O", 0.9094, 0.3668, 0.776], ["Lu", 0.9476, 0.192, 0.7574], ["Ga", 0.4786, 0.7298, 0.706], ["N", 0.0438, 0.4301, 0.0232], ["Lu", 0.443, 0.9508, 0.9286], ["Lu", 0.8195, 0.7139, 0.4283], ["O", 0.4227, 0.201, 0.3089], ["O", 0.5488, 0.4934, 0.2447], ["Lu", 0.396, 0.2502, 0.5152], ["O", 0.2973, 0.0851, 0.5361], ["Ga", 0.5632, 0.979, 0.5718], ["Ga", 0.2155, 0.1328, 0.8338], ["O", 0.1196, 0.1625, 0.7008], ["Ga", 0.8072, 0.1302, 0.1307], ["N", 0.7741, 0.4926, 0.9409], ["Ga", 0.7159, 0.7699, 0.7067], ["O", 0.6614, 0.3866, 0.6472], ["O", 0.4924, 0.7935, 0.8598], ["O", 0.4622, 0.4858, 0.8952], ["O", 0.9383, 0.6354, 0.7724], ["Lu", 0.0715, 0.5983, 0.3947], ["O", 0.5353, 0.1418, 0.5953], ["O", 0.2629, 0.4007, 0.4589], ["Lu", 0.6327, 0.4688, 0.8118], ["O", 0.8994, 0.5687, 0.3094], ["O", 0.7619, 0.7894, 0.876], ["O", 0.4113, 0.0651, 0.0879], ["N", 0.318, 0.0009, 0.7946], ["Lu", 0.8571, 0.5289, 0.1218], ["O", 0.7792, 0.3258, 0.361], ["N", 0.6698, 0.925, 0.6835], ["Ga", 0.8927, 0.3674, 0.9418], ["O", 0.8113, 0.5493, 0.529], ["O", 0.918, 0.0015, 0.7832], ["Ga", 0.4885, 0.7888, 0.4477], ["O", 0.1143, 0.6082, 0.5794], ["O", 0.0788, 0.3762, 0.2574], ["O", 0.5616, 0.285, 0.8253], ["Lu", 0.3796, 0.5156, 0.3546], ["O", 0.588, 0.0647, 0.9306], ["Lu", 0.2059, 0.9853, 0.1136], ["Lu", 0.8338, 0.986, 0.6048], ["O", 0.4138, 0.7115, 0.3282]]}, "structure_after_r2scan": {"lattice_angstrom": [[11.722, -0.039, -0.068], [-0.039, 11.307, -0.069], [-0.068, -0.069, 11.485]], "sites_fractional": [["Ga", 0.1286, 0.3193, 0.4025], ["N", 0.9333, 0.1291, 0.2527], ["N", 0.5203, 0.9392, 0.4069], ["Lu", 0.028, 0.2479, 0.1332], ["Lu", 0.3354, 0.2212, 0.1421], ["Lu", 0.2775, 0.5206, 0.6292], ["Lu", 0.6153, 0.5255, 0.5293], ["N", 0.6654, 0.1347, 0.2058], ["O", 0.1755, 0.1439, 0.1533], ["O", 0.3183, 0.4084, 0.1699], ["Lu", 0.0772, 0.6238, 0.9052], ["N", 0.2161, 0.6069, 0.2544], ["Lu", 0.5969, 0.6863, 0.2182], ["O", 0.7617, 0.1455, 0.7231], ["Ga", 0.1757, 0.3984, 0.9128], ["O", 0.5103, 0.382, 0.4407], ["O", 0.2491, 0.904, 0.2683], ["O", 0.6399, 0.6982, 0.4188], ["O", 0.2828, 0.8288, 0.0013], ["Lu", 0.3759, 0.6605, 0.9187], ["Lu", 0.4658, 0.4599, 0.0786], ["O", 0.132, 0.1585, 0.4158], ["O", 0.4261, 0.5922, 0.5144], ["O", 0.456, 0.6538, 0.09], ["O", 0.1304, 0.7662, 0.8], ["O", 0.5116, 0.2803, 0.099], ["Ga", 0.199, 0.8955, 0.8568], ["O", 0.7507, 0.0711, 0.4546], ["Ga", 0.4114, 0.3324, 0.8274], ["O", 0.655, 0.8543, 0.1609], ["Lu", 0.3138, 0.745, 0.1861], ["N", 0.8347, 0.011, 0.0241], ["O", 0.9893, 0.3634, 0.4863], ["Lu", 0.7292, 0.9842, 0.8562], ["Lu", 0.5917, 0.3042, 0.2895], ["Lu", 0.3629, 0.0233, 0.3551], ["Lu", 0.8758, 0.1944, 0.4143], ["Ga", 0.1734, 0.486, 0.1482], ["Ga", 0.8704, 0.4495, 0.4114], ["O", 0.1365, 0.4777, 0.774], ["N", 0.4327, 0.8442, 0.5982], ["O", 0.8474, 0.3126, 0.0925], ["N", 0.2849, 0.2733, 0.9172], ["Ga", 0.1331, 0.0916, 0.5634], ["O", 0.9784, 0.2089, 0.9276], ["O", 0.0259, 0.8865, 0.1566], ["Lu", 0.8401, 0.8315, 0.1187], ["Ga", 0.3114, 0.9451, 0.6356], ["O", 0.3673, 0.3617, 0.676], ["O", 0.8493, 0.7965, 0.5908], ["O", 0.238, 0.5526, 0.9871], ["Ga", 0.9661, 0.0359, 0.9373], ["Ga", 0.5621, 0.1217, 0.0834], ["O", 0.9339, 0.6797, 0.0177], ["Ga", 0.8309, 0.6459, 0.888], ["O", 0.965, 0.0992, 0.5574], ["N", 0.6175, 0.6344, 0.6942], ["Ga", 0.6333, 0.2304, 0.6886], ["N", 0.1245, 0.0222, 0.9272], ["O", 0.3482, 0.6459, 0.7394], ["O", 0.8417, 0.8795, 0.309], ["O", 0.7759, 0.656, 0.2017], ["Lu", 0.0107, 0.9528, 0.3219], ["Lu", 0.6744, 0.9744, 0.308], ["O", 0.0178, 0.783, 0.4289], ["Lu", 0.0358, 0.7764, 0.6312], ["O", 0.1502, 0.9281, 0.6006], ["Lu", 0.9749, 0.4867, 0.6569], ["O", 0.9065, 0.3648, 0.7712], ["Lu", 0.95, 0.1856, 0.7372], ["Ga", 0.4823, 0.7305, 0.7076], ["N", 0.0505, 0.4349, 0.0216], ["Lu", 0.4367, 0.9496, 0.9332], ["Lu", 0.8286, 0.7146, 0.4046], ["O", 0.4104, 0.201, 0.3198], ["O", 0.5531, 0.4879, 0.239], ["Lu", 0.3977, 0.2583, 0.5207], ["O", 0.3102, 0.075, 0.5303], ["Ga", 0.5503, 0.9776, 0.5714], ["Ga", 0.2175, 0.1349, 0.8373], ["O", 0.1359, 0.1798, 0.7027], ["Ga", 0.8115, 0.1356, 0.1386], ["N", 0.779, 0.4972, 0.9423], ["Ga", 0.7168, 0.7669, 0.694], ["O", 0.6645, 0.385, 0.6446], ["O", 0.4925, 0.7938, 0.8621], ["O", 0.4682, 0.4853, 0.893], ["O", 0.9421, 0.6328, 0.7683], ["Lu", 0.0922, 0.6209, 0.3855], ["O", 0.5307, 0.1452, 0.5958], ["O", 0.2557, 0.4026, 0.4582], ["Lu", 0.6373, 0.4698, 0.8109], ["O", 0.936, 0.5583, 0.3147], ["O", 0.7661, 0.788, 0.8561], ["O", 0.4096, 0.0474, 0.102], ["N", 0.315, 0.9982, 0.7938], ["Lu", 0.8727, 0.5232, 0.122], ["O", 0.7643, 0.3433, 0.3632], ["N", 0.659, 0.9222, 0.679], ["Ga", 0.8959, 0.3625, 0.9365], ["O", 0.8249, 0.5511, 0.5261], ["O", 0.9129, 0.9975, 0.7823], ["Ga", 0.4866, 0.7733, 0.4529], ["O", 0.1086, 0.6051, 0.5717], ["O", 0.0925, 0.375, 0.2572], ["O", 0.5613, 0.2854, 0.8236], ["Lu", 0.3841, 0.5107, 0.3494], ["O", 0.585, 0.0551, 0.9402], ["Lu", 0.1785, 0.9676, 0.1041], ["Lu", 0.8169, 0.989, 0.6027], ["O", 0.4328, 0.706, 0.3149]]}, "run_times": ["r²SCAN and HSE06 on the channel's crystal in our DFT code (8 atoms): 40 s on 16 vCPUs (AMD EPYC).", "melt, quench and vibrations of the glass with PET-MAD, 6 runs (111 atoms): 1,214 to 3,063 s each on 4 vCPUs (AMD EPYC, Intel Xeon).", "r²SCAN relaxation of the glass in our DFT code, 6 runs (111 atoms): 275 to 1,348 s each on 16 vCPUs (AMD EPYC, Intel Xeon).", "levels of the glass in our DFT code, once with HSE06 and twice with dielectric-dependent PBE0, 6 runs (111 atoms): 547 to 799 s each on 16 vCPUs (AMD EPYC).", "melt and quench of the insulator on the channel with PET-MAD, 10 runs (232 atoms): 515 to 1,871 s each on 16 vCPUs (AMD EPYC, Intel Xeon).", "r²SCAN relaxation of the stack in our DFT code, 10 runs (232 atoms): 303 to 529 s each on 16 vCPUs (AMD EPYC)."]}